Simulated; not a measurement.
{"material": "amorphous Al₂Ge₂O₇ on 4H-SiC", "family": "amorphous insulators on GaN and silicon carbide", "design": {"channel": "4H-SiC", "host": "Ge", "guest": "Al", "share": 0.5, "nitrogen": 0}, "what": "one cell of amorphous Al₂Ge₂O₇", "formula": "Al22Ge22O77", "method": "Quenched from the melt with the learned potential PET-MAD, which also gave the vibrations, and relaxed with its cell in r²SCAN (our DFT code). The gap with vibrations is from one snapshot, so its difference from the gap at rest is noisy. A gap is at Γ. It passes over one filled level for every 20 anions, and up to as many empty ones that are spread over fewer than ten atoms. The optical permittivity is from r²SCAN in VASP.", "check_against_measurements": {"summary": "Barriers for holes were compared with 18 photoemission values from three groups, mostly of simple oxides on GaN. A change of insulator within one group's values was 0.63 eV off, against 1.03 eV for predicting no change, but among the metal oxides alone it was hardly better than predicting no change. Barriers for electrons failed the same check (1.6 eV off, no better than no change), and oxynitrides, the interface's own dipole and the other properties are unchecked.", "properties": {"barrier for holes": {"bar": "missed, with an error in a change of 0.63 eV, where 0.5 was allowed and predicting no change gives 1.03", "least_change_taken_as_resolved": "0.65 eV"}}, "failed": {"barrier for electrons": "an error in a change of 1.63 eV, against a bar of 0.50 and 1.60 for predicting no change"}}, "known_limit": "Against 12 measured cases on GaN and SiC, ten of this method's conduction edges were within about 0.8 eV, as often high as low. MgO's was about 3 eV too low, and that of an oxide of Al and Ti 1.5 eV too high. So a change in the barrier for electrons between insulators was no better than predicting none.", "caveats": ["By our own rule, a cell is partly crystallised if its cations' strongest Bragg peak is over half a perfect crystal's. Glassy ones have 0.15 to 0.4 of it, and some lie between.", "The hybrid's gaps of these glasses can miss those of real films by about 2 eV either way. Silica's is 9.9 eV against a measured 8.9 (Afanas'ev and Stesmans, 2000), and MgO's barriers on GaN are 2.3 eV for holes and 0.1 for electrons, against a measured 1.2 and 2.8 (Supardan and colleagues, 2019)."], "quench_ps": 13.8, "partly_crystallised": false, "density_g_cm3": 3.18, "optical_permittivity_zz": 2.517, "gap_ev": {"r2scan": 3.554, "hse06": 4.731, "dielectric_dependent_pbe0": 7.027, "dielectric_dependent_pbe0_with_vibrations": 6.52}, "cations": {"Al": {"anions_around": 4.182, "median_bond_angstrom": 1.775}, "Ge": {"anions_around": 4.0, "median_bond_angstrom": 1.747}}, "largest_force_left_ev_angstrom": 0.022, "structure_from_learned_potential": {"lattice_angstrom": [[12.179, 0.0, 0.0], [0.0, 12.179, 0.0], [0.0, 0.0, 12.179]], "sites_fractional": [["O", 0.3099, 0.3887, 0.1391], ["O", 0.7665, 0.3415, 0.1157], ["O", 0.4179, 0.6187, 0.2226], ["O", 0.5578, 0.2757, 0.9955], ["Al", 0.3231, 0.639, 0.1211], ["O", 0.3723, 0.1114, 0.8754], ["Al", 0.9334, 0.4414, 0.6735], ["O", 0.1035, 0.1805, 0.6132], ["Al", 0.3029, 0.3816, 0.4349], ["O", 0.5882, 0.3812, 0.7741], ["O", 0.7165, 0.8389, 0.8533], ["O", 0.7159, 0.8828, 0.0771], ["Ge", 0.935, 0.7064, 0.7221], ["O", 0.2299, 0.0471, 0.4539], ["Al", 0.1563, 0.3168, 0.6552], ["O", 0.8807, 0.0992, 0.5658], ["Al", 0.7095, 0.4751, 0.7434], ["Al", 0.4014, 0.9948, 0.9486], ["Al", 0.1011, 0.4619, 0.4457], ["Al", 0.4982, 0.2966, 0.4035], ["Ge", 0.2329, 0.1043, 0.1378], ["O", 0.5744, 0.5701, 0.4049], ["Ge", 0.7259, 0.8576, 0.7098], ["Ge", 0.1917, 0.4408, 0.1936], ["O", 0.9522, 0.9999, 0.3649], ["Al", 0.6513, 0.621, 0.9419], ["Ge", 0.9878, 0.104, 0.6606], ["O", 0.1004, 0.7975, 0.4737], ["Al", 0.9251, 0.5825, 0.3188], ["O", 0.607, 0.4935, 0.1938], ["O", 0.4495, 0.708, 0.7793], ["Ge", 0.689, 0.2457, 0.0349], ["O", 0.4347, 0.4073, 0.3347], ["O", 0.9437, 0.4944, 0.973], ["O", 0.8538, 0.5424, 0.1915], ["O", 0.3569, 0.62, 0.9812], ["Ge", 0.7398, 0.0018, 0.1512], ["Al", 0.008, 0.766, 0.372], ["O", 0.2813, 0.6975, 0.5915], ["O", 0.8897, 0.5765, 0.689], ["O", 0.8819, 0.226, 0.366], ["O", 0.6982, 0.4835, 0.6044], ["Ge", 0.5743, 0.2893, 0.66], ["Ge", 0.7365, 0.4421, 0.2115], ["O", 0.7183, 0.0731, 0.456], ["O", 0.1029, 0.0512, 0.17], ["O", 0.0573, 0.6413, 0.2945], ["O", 0.1168, 0.8505, 0.9616], ["O", 0.0415, 0.8379, 0.2431], ["O", 0.7603, 0.4229, 0.353], ["O", 0.6844, 0.1244, 0.108], ["Al", 0.7349, 0.0972, 0.6012], ["Ge", 0.632, 0.8691, 0.9631], ["O", 0.0075, 0.6869, 0.0699], ["O", 0.1746, 0.3586, 0.5169], ["O", 0.5956, 0.4975, 0.967], ["O", 0.764, 0.2207, 0.915], ["O", 0.2969, 0.9958, 0.0606], ["O", 0.7693, 0.6512, 0.0152], ["O", 0.3794, 0.3987, 0.9198], ["Ge", 0.1866, 0.0512, 0.5863], ["Ge", 0.603, 0.0789, 0.3609], ["O", 0.9739, 0.4525, 0.3706], ["O", 0.474, 0.0437, 0.407], ["Ge", 0.0463, 0.3964, 0.9993], ["O", 0.6677, 0.6056, 0.7959], ["Al", 0.8642, 0.0963, 0.4196], ["O", 0.2964, 0.0447, 0.6756], ["O", 0.2005, 0.4374, 0.3368], ["O", 0.3648, 0.2456, 0.437], ["O", 0.6641, 0.9839, 0.2722], ["O", 0.479, 0.1868, 0.682], ["O", 0.706, 0.9949, 0.6883], ["O", 0.5408, 0.9758, 0.9599], ["O", 0.4985, 0.581, 0.6228], ["O", 0.86, 0.818, 0.6735], ["Al", 0.4252, 0.7286, 0.9124], ["Ge", 0.8713, 0.3557, 0.4192], ["Al", 0.2716, 0.5247, 0.8872], ["Ge", 0.0691, 0.7219, 0.9264], ["O", 0.355, 0.8523, 0.9375], ["O", 0.0681, 0.9842, 0.6425], ["O", 0.0525, 0.3841, 0.7222], ["Al", 0.2412, 0.8652, 0.0271], ["Ge", 0.3497, 0.5752, 0.6288], ["O", 0.5617, 0.7379, 0.9742], ["Al", 0.2905, 0.3286, 0.0093], ["O", 0.3118, 0.1255, 0.251], ["O", 0.2257, 0.2063, 0.0409], ["Al", 0.5665, 0.6754, 0.71], ["O", 0.9868, 0.2803, 0.9437], ["O", 0.9398, 0.718, 0.8674], ["O", 0.8321, 0.3889, 0.7758], ["Al", 0.1107, 0.7067, 0.178], ["Ge", 0.8902, 0.5986, 0.0544], ["O", 0.5943, 0.2195, 0.3344], ["Al", 0.5813, 0.5041, 0.5294], ["O", 0.3444, 0.4911, 0.5142], ["O", 0.2994, 0.5177, 0.7469], ["Ge", 0.5033, 0.5293, 0.2905], ["O", 0.1812, 0.4144, 0.95], ["O", 0.0868, 0.5725, 0.5294], ["O", 0.922, 0.1528, 0.7749], ["O", 0.6982, 0.2278, 0.6362], ["Ge", 0.9983, 0.9777, 0.2314], ["O", 0.1938, 0.5779, 0.1483], ["O", 0.883, 0.0079, 0.1516], ["O", 0.5391, 0.3575, 0.5322], ["Al", 0.3438, 0.1071, 0.3883], ["O", 0.0741, 0.7299, 0.6946], ["Ge", 0.3519, 0.1598, 0.7448], ["Al", 0.5232, 0.3904, 0.9163], ["O", 0.1605, 0.6224, 0.8965], ["O", 0.2693, 0.273, 0.7304], ["O", 0.8827, 0.6993, 0.3846], ["Ge", 0.8792, 0.2701, 0.8495], ["O", 0.9052, 0.365, 0.5546], ["O", 0.6329, 0.7782, 0.6407], ["O", 0.2417, 0.7668, 0.1328], ["O", 0.0659, 0.3887, 0.1437], ["Ge", 0.1393, 0.6997, 0.5697]]}, "structure_after_r2scan": {"lattice_angstrom": [[11.96, 0.179, 0.052], [0.179, 12.084, 0.124], [0.052, 0.124, 12.373]], "sites_fractional": [["O", 0.3182, 0.3962, 0.1363], ["O", 0.7657, 0.3329, 0.1187], ["O", 0.4103, 0.6206, 0.2243], ["O", 0.5569, 0.2771, 0.9891], ["Al", 0.3184, 0.637, 0.1198], ["O", 0.3667, 0.1144, 0.8723], ["Al", 0.9383, 0.4345, 0.673], ["O", 0.1149, 0.1771, 0.6189], ["Al", 0.3039, 0.3811, 0.4336], ["O", 0.5979, 0.3908, 0.7704], ["O", 0.7225, 0.8464, 0.8634], ["O", 0.7072, 0.8793, 0.0882], ["Ge", 0.9232, 0.7, 0.725], ["O", 0.2357, 0.0443, 0.4576], ["Al", 0.1655, 0.3162, 0.6506], ["O", 0.894, 0.0885, 0.5713], ["Al", 0.7248, 0.491, 0.7357], ["Al", 0.3955, 0.9976, 0.9488], ["Al", 0.0943, 0.4574, 0.4411], ["Al", 0.5047, 0.2965, 0.4102], ["Ge", 0.2361, 0.1081, 0.142], ["O", 0.5697, 0.5735, 0.4019], ["Ge", 0.7145, 0.865, 0.7217], ["Ge", 0.1928, 0.4383, 0.1924], ["O", 0.9479, 0.9893, 0.3588], ["Al", 0.6512, 0.6228, 0.9362], ["Ge", 0.0004, 0.0978, 0.6668], ["O", 0.0809, 0.7963, 0.4663], ["Al", 0.9154, 0.5827, 0.3147], ["O", 0.6025, 0.4908, 0.1935], ["O", 0.4323, 0.6964, 0.7848], ["Ge", 0.6876, 0.2425, 0.0357], ["O", 0.4359, 0.4062, 0.3382], ["O", 0.9413, 0.4899, 0.9748], ["O", 0.8483, 0.5385, 0.1893], ["O", 0.3544, 0.6199, 0.9834], ["Ge", 0.7385, 0.0007, 0.1533], ["Al", 0.9912, 0.7696, 0.3628], ["O", 0.2682, 0.6971, 0.5812], ["O", 0.8755, 0.5658, 0.7041], ["O", 0.8889, 0.2196, 0.3766], ["O", 0.6982, 0.4913, 0.6001], ["Ge", 0.5894, 0.2983, 0.661], ["Ge", 0.7342, 0.4349, 0.2111], ["O", 0.7247, 0.0666, 0.469], ["O", 0.1018, 0.0612, 0.1745], ["O", 0.0479, 0.6422, 0.2915], ["O", 0.1059, 0.8567, 0.9614], ["O", 0.0355, 0.8379, 0.2343], ["O", 0.7544, 0.4147, 0.3517], ["O", 0.6708, 0.1213, 0.1103], ["Al", 0.745, 0.0994, 0.6085], ["Ge", 0.6314, 0.8693, 0.9701], ["O", 0.002, 0.6857, 0.067], ["O", 0.1742, 0.356, 0.5127], ["O", 0.6068, 0.4951, 0.9633], ["O", 0.7725, 0.213, 0.9236], ["O", 0.2924, 0.9974, 0.0615], ["O", 0.7662, 0.6552, 0.0114], ["O", 0.3841, 0.4061, 0.914], ["Ge", 0.2042, 0.0487, 0.5915], ["Ge", 0.6126, 0.0739, 0.3709], ["O", 0.9687, 0.4495, 0.3637], ["O", 0.4805, 0.036, 0.4084], ["Ge", 0.0498, 0.3915, 0.9998], ["O", 0.664, 0.6155, 0.7912], ["Al", 0.8703, 0.0875, 0.4276], ["O", 0.3242, 0.046, 0.6676], ["O", 0.1986, 0.4335, 0.3339], ["O", 0.3701, 0.2425, 0.439], ["O", 0.6862, 0.9851, 0.2843], ["O", 0.505, 0.1874, 0.6929], ["O", 0.7102, 0.0052, 0.7027], ["O", 0.5368, 0.9776, 0.9626], ["O", 0.4922, 0.5921, 0.6169], ["O", 0.84, 0.8061, 0.6703], ["Al", 0.418, 0.7305, 0.9139], ["Ge", 0.8704, 0.3523, 0.4208], ["Al", 0.2734, 0.5283, 0.8817], ["Ge", 0.063, 0.7267, 0.9269], ["O", 0.3472, 0.8573, 0.9347], ["O", 0.0895, 0.9789, 0.6548], ["O", 0.0612, 0.3819, 0.7212], ["Al", 0.2324, 0.8696, 0.0255], ["Ge", 0.3415, 0.5753, 0.6238], ["O", 0.5575, 0.7399, 0.9698], ["Al", 0.3015, 0.3348, 0.0097], ["O", 0.3151, 0.1232, 0.2541], ["O", 0.2355, 0.2138, 0.0474], ["Al", 0.5519, 0.6819, 0.7111], ["O", 0.9968, 0.2754, 0.9414], ["O", 0.9341, 0.7199, 0.8651], ["O", 0.8362, 0.3798, 0.7732], ["Al", 0.1034, 0.7072, 0.1757], ["Ge", 0.8864, 0.5955, 0.0542], ["O", 0.6036, 0.2165, 0.345], ["Al", 0.5782, 0.5109, 0.5276], ["O", 0.3428, 0.489, 0.5137], ["O", 0.2907, 0.5172, 0.7409], ["Ge", 0.4998, 0.5302, 0.291], ["O", 0.1847, 0.4183, 0.9509], ["O", 0.0735, 0.5679, 0.5232], ["O", 0.9289, 0.1466, 0.7774], ["O", 0.716, 0.2364, 0.6294], ["Ge", 0.9962, 0.9808, 0.2256], ["O", 0.1878, 0.5774, 0.1486], ["O", 0.8834, 0.0119, 0.1411], ["O", 0.5426, 0.3616, 0.5342], ["Al", 0.3492, 0.1047, 0.3896], ["O", 0.0605, 0.7191, 0.6856], ["Ge", 0.3696, 0.1612, 0.7404], ["Al", 0.531, 0.3951, 0.908], ["O", 0.1604, 0.6304, 0.8919], ["O", 0.2882, 0.2771, 0.7141], ["O", 0.8655, 0.7015, 0.374], ["Ge", 0.885, 0.2636, 0.8524], ["O", 0.9143, 0.3694, 0.5507], ["O", 0.6044, 0.8035, 0.6622], ["O", 0.2347, 0.7671, 0.1279], ["O", 0.0688, 0.3826, 0.1421], ["Ge", 0.1238, 0.6963, 0.5596]]}, "run_times": ["r²SCAN and HSE06 on the channel's crystal in our DFT code (8 atoms): 8 s on 16 vCPUs (Intel Xeon).", "melt, quench and vibrations of the glass with PET-MAD, 6 runs (121 atoms): 3,716 to 3,879 s each on 4 vCPUs (AMD EPYC).", "r²SCAN relaxation of the glass in our DFT code, 6 runs (121 atoms): 170 to 587 s each on 16 vCPUs (AMD EPYC, Intel Xeon).", "levels of the glass in our DFT code, once with HSE06 and twice with dielectric-dependent PBE0, 6 runs (121 atoms): 421 to 585 s each on 16 vCPUs (AMD EPYC, Intel Xeon).", "melt and quench of the insulator on the channel with PET-MAD, 10 runs (290 atoms): 1,272 to 2,353 s each on 16 vCPUs (AMD EPYC).", "r²SCAN relaxation of the stack in our DFT code, 10 runs (386 atoms): 254 to 558 s each on 16 vCPUs (AMD EPYC, Intel Xeon)."]}